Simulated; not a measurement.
{"film": "amorphous InGaZnO₄ of low density (5.53 g/cm³)", "defect": "one H in an oxygen vacancy", "method": "Plane-wave PAW DFT in VASP 6.6.1, with the potentials In_d, Ga_d_GW, Zn, O and H, at 450 eV, in a periodic amorphous cell of about 72 metal atoms, made self-consistent at the one k-point (¼, ¼, ¼). Each run begins with a rough one in PBEsol, which in a charged cell gives a BRMIX warning, as it starts from neutral atoms. Every run is a single point at a structure that r²SCAN relaxed in our DFT code, in a cell that a learned potential had quenched. A defect's structure is a minimum from a search about one site. It needn't be the lowest there, nor its charge the stable one. The cell has one defect for about 100 O, and a uniform background cancels any charge. Its O are matched to the perfect film's by the least movement, which also names any vacant site, and a distance from the defect is from the nearest of that site and its H. r²SCAN and LAK are meta-GGAs, and HSE06 is a screened hybrid. A shift is a core electron's binding energy, as XPS sees it, less its element's mean in the perfect cell. An initial-state shift has no hole, and is that of the depth of r²SCAN's 1s level, for the metals too. A shift with the hole comes from the cost in total energy of taking an electron from one atom's O 1s, In 3d, Ga 2p or Zn 2p shell and out of the cell, while the valence electrons relax, without spin, and the atoms and the other core electrons are held. That cost less the 1s level's depth is set against its mean over eight O, or two atoms of that metal, drawn at random from the perfect cell, and the difference is added to the initial-state shift. A defect's cell is aligned with the perfect one on the levels of the half of the atoms that lie furthest from the defect. The atoms described are any hydroxyl's O, the nearest metal to any H on metal and, where electrons are trapped, the nearby metal or pair of metals whose spheres gain most s electrons in r²SCAN. Beside an H, those must also match the metals that hold the electrons in our DFT code. If that leaves no O or no metal, the most changed one is added, which is that within 4 Å whose 1s level the defect moves most, up or down. In, Ga and Zn count as bonded to O within 2.65, 2.35 and 2.5 Å, and to H within 2.45, 2.2 and 2.25, and H to O within 1.3.", "film's_making": "The film is modelled by 8 cubic, periodic and stoichiometric cells of 168 atoms, with no surface and no hydrogen of their own. A learned potential cooled each from a melt, at 10 K/ps from 1,900 to 700 K, in a swollen box that it then released, which left it less dense, with wider voids. r²SCAN relaxed the cells to zero pressure, though a cube keeps a shear stress of about 1 GPa, and aged them: it put a vacancy (neutral, and +2) or a proton at each O, or a hydride beside each metal atom, relaxed, undid that and relaxed again, and kept any form that was over 0.04 eV lower with no O–O or metal–metal bond. A wider search can still find lower ones. A sputtered or ALD film isn't made so, and its structure may differ.", "known_errors": "An initial-state shift can have the wrong sign beside a defect: in our first 450 or so defects, r²SCAN's hole added 0.4 to 1.0 eV at a hydroxyl, and took 0.3 to 1.0 eV from a metal with trapped electrons, 0.2 ± 0.1 from a hydride's metal and 0.1 ± 0.2 from an O beside a vacancy. Beside a charged defect that was alone, with no free carriers, the shifts would be roughly 0.2 eV higher for each positive charge and lower for each negative one, which can be 100% of them, and that isn't added. The few drawn atoms leave the zero of the shifts with a hole unsure by about 0.04 eV, or 8% of a shift of 0.5 eV. In five defects' cells, a cutoff of 600 eV or four k-points moved r²SCAN's shifts by at most 0.01 eV, or 2% of their mean size. Between gases, such shifts were within about 5% of those of PySCF with all electrons, though each metal had only two or three gases. No larger cell was tried, and no second code has repeated a film.", "lab_check": "Against hydroxyls' measured O 1s shifts in eight crystalline hydroxides and oxyhydroxides, r²SCAN's were 14% (0.16 eV) off on average, mostly too small, which passes our bar of 25%. LAK's and HSE06's were 12% off. In amorphous InGaZnO₄, ZnGa₂O₄ and ZnAl₂O₄, seven separations of O 1s from a metal's line, less the same in that metal's own oxide, were 92% (0.23 eV) off in r²SCAN, which misses that bar, though the sources themselves scatter by 0.1 to 0.3 eV. The shifts of metal–metal bonds in GaSe and InSe had the right sign and were 33% too small, but are too few for a test. No shift at a vacancy or a hydride was checked.", "series": "XPS shifts: single H atoms in oxygen vacancies in amorphous InGaZnO₄ of low density (5.53 g/cm³)", "cell": {"name": "cell 8, site 85, from a later search", "atoms_with_no_defect": "In24 Ga24 Zn24 O96", "side_Å": 13.19, "film's_density_g/cm³": 5.53}, "charge": "−1", "hydrogen_is": "H on metal", "metals_about_the_vacant_site_in_the_perfect_film": "In2Zn", "atoms_within_4_Å_of_the_defect_or_described_below,_by_their_numbers_in_this_cell,_xyz_in_Å": "the vacant site: -0.15 -1.64 -1.99; H 167: 0.00 0.00 0.00; In 21: -0.38 -0.36 -2.70; In 15: -0.85 -3.39 -2.17; In 16: 1.53 -0.15 1.26; In 5: -1.60 0.76 1.12; O 163: -0.05 0.28 2.55; Zn 56: 1.03 2.13 -1.01; O 156: -0.57 2.61 0.01; O 125: 2.30 1.60 0.31; O 130: 1.56 0.62 -2.29; O 136: -2.23 -1.30 1.19; O 72: 0.91 -4.13 -1.11; O 124: -2.64 1.00 -0.72; O 152: 0.24 -0.87 -4.77; O 116: 2.61 -1.37 -0.02; O 118: 0.62 -2.65 1.69; O 149: -2.31 -3.14 -3.91; Zn 69: 1.85 -3.10 0.15; O 135: -2.95 -3.06 -1.05; Zn 61: -1.38 -1.88 -5.17; Zn 57: 3.09 -0.37 -1.67; Ga 28: -1.23 -2.63 2.02; O 81: -0.18 -4.79 -3.72; O 110: -0.92 1.68 -3.19; O 153: 3.28 -1.53 -3.29; In 18: -1.93 2.70 -1.68; O 127: -3.51 -0.42 -3.03; Zn 63: 2.23 -1.60 -4.87", "about_this_form": ["This form is a minimum in r²SCAN, but not in HSE06. Relaxing it in HSE06 in our DFT code led to another structure, with a move of 0.7 Å and a formation energy about 0.1 eV lower. All values here, HSE06's included, are at r²SCAN's structure.", "A wider search in r²SCAN has since found a lower form at this site and charge.", "Its H is bonded as at charge +1, and metals nearby trap the two further electrons. Except in Ga-rich films with no In, such forms nearly always lie over their site's form at +1 in HSE06, even with the Fermi level at the conduction edge."], "atoms": [{"line": "O 1s of atom 152", "is": "the most changed O within 4 Å", "neighbours_(and_how_many_O_each_metal_has)": "Zn at 1.94 Å (4 O), Zn at 2.13 Å (4 O), In at 2.14 Å (6 O), In at 2.22 Å (3 O)", "from_the_defect_Å": 2.91, "in_the_perfect_film": "Zn at 1.89 Å (4 O), In at 2.06 Å (6 O), In at 2.11 Å (6 O)", "moved_from_there_Å": 0.6, "initial-state_shift_in_r²SCAN_eV": 0.36, "of_which_the_change_from_the_perfect_film_eV": 0.78, "shift_with_the_hole_eV": {"r²SCAN": -0.05, "LAK": -0.06, "HSE06": -0.08}}, {"line": "In 3d of atom 16", "is": "the nearest metal to an H on metal", "neighbours": "O at 2.07, 2.09, 2.14 and 2.27 Å; H at 1.98 Å; nearest metal Zn at 3.17 Å", "from_the_defect_Å": 1.98, "in_the_perfect_film": "O at 2.05, 2.07, 2.13, 2.21 and 2.59 Å; nearest metal Ga at 3.22 Å", "moved_from_there_Å": 0.51, "initial-state_shift_in_r²SCAN_eV": 0.23, "of_which_the_change_from_the_perfect_film_eV": -0.3, "shift_with_the_hole_eV": {"r²SCAN": 0.05, "LAK": 0.07, "HSE06": 0.05}}, {"line": "In 3d of atom 21", "is": "a metal with a share of the trapped electrons", "neighbours": "O at 2.17, 2.22 and 2.22 Å; nearest metal Zn at 3.07 Å", "from_the_defect_Å": 1.48, "in_the_perfect_film": "O at 2.07, 2.07, 2.11, 2.28, 2.39 and 2.48 Å; nearest metal Zn at 3.10 Å", "moved_from_there_Å": 0.7, "s_electrons_gained_in_r²SCAN": 0.18, "initial-state_shift_in_r²SCAN_eV": 0.61, "of_which_the_change_from_the_perfect_film_eV": 0.75, "shift_with_the_hole_eV": {"r²SCAN": -0.06, "LAK": -0.01, "HSE06": -0.07}}, {"line": "In 3d of atom 15", "is": "a metal with a share of the trapped electrons", "neighbours": "O at 2.18, 2.20, 2.29, 2.33 and 2.41 Å; nearest metal In at 3.11 Å", "from_the_defect_Å": 1.89, "in_the_perfect_film": "O at 2.05, 2.17, 2.18, 2.21, 2.24 and 2.42 Å; nearest metal Ga at 3.12 Å", "moved_from_there_Å": 0.21, "s_electrons_gained_in_r²SCAN": 0.07, "initial-state_shift_in_r²SCAN_eV": 0.66, "of_which_the_change_from_the_perfect_film_eV": 0.85, "shift_with_the_hole_eV": {"r²SCAN": 0.04, "LAK": 0.07, "HSE06": 0.03}}], "other_atoms_within_4_Å": {"columns": "the atom (and its neighbours), its distance from the defect in Å, its initial-state shift in r²SCAN, and the change in that from the perfect film, in eV", "rows": ["In 5 (5 O and 1 H, was 6 O) 2.10 0.01 -0.36", "O 163 (In2Ga) 2.57 -0.03 -0.18", "Zn 56 (4 O) 2.57 0.30 0.12", "O 156 (In3Zn) 2.67 0.29 -0.11", "O 125 (In2Zn) 2.82 -0.32 0.09", "O 130 (InGaZn2) 2.84 0.48 0.40", "O 136 (InGa2) 2.84 -0.10 -0.02", "O 72 (InGaZn) 2.85 0.16 0.42", "O 124 (In2Ga, was In3Ga) 2.91 -0.22 -0.45", "O 116 (InZn3) 2.95 0.18 0.06", "O 118 (Ga2Zn, was InGa2Zn) 3.20 0.17 0.23", "O 149 (In3Zn) 3.25 0.05 0.25", "Zn 69 (4 O, was 5 O) 3.27 0.42 0.42", "O 135 (In2Ga2) 3.28 0.29 0.32", "Zn 61 (4 O) 3.42 0.17 0.50", "Zn 57 (4 O) 3.50 0.19 0.52", "Ga 28 (4 O) 3.54 -0.36 0.12", "O 81 (In4) 3.60 -0.11 -0.02", "O 110 (In2Zn) 3.61 -0.29 0.33", "O 153 (GaZn2) 3.67 -0.26 -0.24", "In 18 (5 O) 3.72 -0.29 -0.05", "O 127 (InGa2, was In2Ga2) 3.72 0.25 -0.35", "Zn 63 (4 O) 3.74 0.02 -0.35"]}, "initial-state_shifts_in_r²SCAN_of_the_cell's_95_O": {"mean_change_from_the_perfect_film_of_the_16_within_4_Å_eV": 0.09, "greatest_eV": {"here": 1.14, "at_the_same_sites_in_the_perfect_film": 1.15}, "number_over_+0.8_eV": {"here": 1, "at_the_same_sites_in_the_perfect_film": 2}}, "rough_addition_to_the_shifts_beside_the_defect_if_it_were_alone,_with_no_background_or_free_carriers,_as_a_point_charge_in_the_film's_calculated_static_permittivity_eV": -0.23, "mean_seconds_for_one_hole_on_16_vCPUs,_with_the_last_two_starting_from_r²SCAN's_orbitals": {"the start in PBEsol": 313, "r²SCAN": 548, "LAK": 655, "HSE06": 2880}, "run_times": ["r²SCAN ground state, with core levels and field gradients, in VASP, 2 runs (168 atoms): 776 to 925 s each on 16 vCPUs (AMD EPYC).", "single points with a core hole in r²SCAN, then LAK, then HSE06, in VASP, 4 runs (168 atoms): 3,961 to 5,007 s each on 16 vCPUs (AMD EPYC, Intel Xeon).", "LAK ground state, with core levels and field gradients, in VASP (168 atoms): 746 s on 16 vCPUs (AMD EPYC).", "HSE06 ground state, with core levels and field gradients, in VASP (168 atoms): 2,688 s on 16 vCPUs (AMD EPYC)."]}